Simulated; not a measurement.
{"series": "Ions by the loss of SiMe3 from M(SiMe3)2, in the gas", "what_changes": "the central atom, M", "about": "These values are gathered from the members' own records, and the series may have further members that aren't given here. A pair of members is compared in the methods that have both. The methods disagree on it if two put it in opposite orders, each by more than any stated margin, and it's otherwise too close to tell if one is within that margin. Signs are counted likewise. A percentage is null where the mean size is within the margin. Agreement between methods doesn't show that they're right.", "quantities": [{"quantity": "the threshold at 0 K of dissociative attachment, with the electron on what is lost, in eV", "methods_and_checks": ["A threshold is the least energy that an electron has to bring for the parts at rest, with no barrier or resonance calculated, and a negative one means that the step gives out energy. Single points in PySCF, in a triple-zeta basis with diffuse functions (quadruple zeta for CCSD(T)), on ωB97X-D3(BJ) structures, with a shared spin–orbit shift and, unless the value is vertical, zero-point energy. A member may never have been made. Each ion has the lowest form that any start reached. Other isomers weren't searched for, and may lie lower. Thresholds of attachment aren't checked against measurements."], "members": [{"member": "e⁻ + Mg(SiMe3)2 → Mg(SiMe3) + SiMe3⁻", "ωB97M-V": 1.45, "PBE0-D3(BJ)": 1.45, "r²SCAN-D4": 1.37, "B2GP-PLYP-D3(BJ)": 1.47}, {"member": "e⁻ + Zn(SiMe3)2 → Zn(SiMe3) + SiMe3⁻", "ωB97M-V": 1.85, "PBE0-D3(BJ)": 1.86, "r²SCAN-D4": 1.83, "B2GP-PLYP-D3(BJ)": 1.89}, {"member": "e⁻ + Sb(SiMe3)2 → Sb(SiMe3) + SiMe3⁻", "ωB97M-V": 1.66, "PBE0-D3(BJ)": 1.8, "r²SCAN-D4": 1.7, "B2GP-PLYP-D3(BJ)": 1.77, "CCSD(T)": 1.56}, {"member": "e⁻ + Se(SiMe3)2 → Se(SiMe3) + SiMe3⁻", "ωB97M-V": 2.67, "PBE0-D3(BJ)": 2.78, "r²SCAN-D4": 2.72, "B2GP-PLYP-D3(BJ)": 2.8, "CCSD(T)": 2.67}, {"member": "e⁻ + Te(SiMe3)2 → Te(SiMe3) + SiMe3⁻", "ωB97M-V": 2.06, "PBE0-D3(BJ)": 2.21, "r²SCAN-D4": 2.11, "B2GP-PLYP-D3(BJ)": 2.22, "CCSD(T)": 2.04}], "agreement": {"margin": 0.05, "all methods": {"on_each_member's_sign": {"agree": 5, "disagree": 0}, "on_each_pair's_order": {"agree": 10, "disagree": 0}}, "PBE0-D3(BJ) against ωB97M-V": {"on_each_member's_sign": {"agree": 5, "disagree": 0}, "on_each_pair's_order": {"agree": 10, "disagree": 0}, "mean_difference": 0.082, "mean_absolute_difference_as_percent_of_the_mean_size": 4.2, "mean_absolute_difference_in_changes_between_members_as_percent_of_their_mean_size": 15.1}, "r²SCAN-D4 against ωB97M-V": {"on_each_member's_sign": {"agree": 5, "disagree": 0}, "on_each_pair's_order": {"agree": 10, "disagree": 0}, "mean_difference": 0.008, "mean_absolute_difference_as_percent_of_the_mean_size": 2.5, "mean_absolute_difference_in_changes_between_members_as_percent_of_their_mean_size": 11.6}, "B2GP-PLYP-D3(BJ) against ωB97M-V": {"on_each_member's_sign": {"agree": 5, "disagree": 0}, "on_each_pair's_order": {"agree": 10, "disagree": 0}, "mean_difference": 0.092, "mean_absolute_difference_as_percent_of_the_mean_size": 4.7, "mean_absolute_difference_in_changes_between_members_as_percent_of_their_mean_size": 13.0}, "CCSD(T) against ωB97M-V": {"on_each_member's_sign": {"agree": 3, "disagree": 0}, "on_each_pair's_order": {"agree": 3, "disagree": 0}, "mean_difference": -0.04, "mean_absolute_difference_as_percent_of_the_mean_size": 1.9, "mean_absolute_difference_in_changes_between_members_as_percent_of_their_mean_size": 9.9}}}, {"quantity": "the threshold at 0 K of dissociative ionisation, in eV", "methods_and_checks": ["A threshold is the least energy that an electron has to bring for the parts at rest, with no barrier or resonance calculated, and a negative one means that the step gives out energy. Single points in PySCF, in a triple-zeta basis with diffuse functions (quadruple zeta for CCSD(T)), on ωB97X-D3(BJ) structures, with a shared spin–orbit shift and, unless the value is vertical, zero-point energy. A member may never have been made. Each ion has the lowest form that any start reached. Other isomers weren't searched for, and may lie lower. The check that follows covers only the members that are marked as within it. On 16 measured thresholds of dissociative ionisation (of halomethanes, three hydrides and three carbonyls), ωB97M-V is off by a mean of 0.25 eV (2.1%), which passes the limit of 3% that was set beforehand, as do its trends."], "members": [{"member": "e⁻ + Mg(SiMe3)2 → Mg(SiMe3)⁺ + SiMe3 + 2 e⁻", "ωB97M-V": 8.0, "PBE0-D3(BJ)": 7.96, "r²SCAN-D4": 7.92, "B2GP-PLYP-D3(BJ)": 7.96}, {"member": "e⁻ + Zn(SiMe3)2 → Zn(SiMe3)⁺ + SiMe3 + 2 e⁻", "ωB97M-V": 8.64, "PBE0-D3(BJ)": 8.51, "r²SCAN-D4": 8.57, "B2GP-PLYP-D3(BJ)": 8.53}, {"member": "e⁻ + Sb(SiMe3)2 → Sb(SiMe3)⁺ (rearranged) + SiMe3 + 2 e⁻", "note": "Sb(SiMe3)⁺ has 1 new Sb–C contact at a bonding distance (2.33 Å). So this value isn't comparable with an intact ion's.", "ωB97M-V": 10.19, "PBE0-D3(BJ)": 10.08, "r²SCAN-D4": 9.98, "B2GP-PLYP-D3(BJ)": 10.19, "CCSD(T)": 10.24}, {"member": "e⁻ + Se(SiMe3)2 → Se(SiMe3)⁺ + SiMe3 + 2 e⁻", "ωB97M-V": 12.01, "PBE0-D3(BJ)": 11.86, "r²SCAN-D4": 11.79, "B2GP-PLYP-D3(BJ)": 11.97, "CCSD(T)": 12.05}, {"member": "e⁻ + Te(SiMe3)2 → Te(SiMe3)⁺ + SiMe3 + 2 e⁻", "ωB97M-V": 10.91, "PBE0-D3(BJ)": 10.81, "r²SCAN-D4": 10.67, "B2GP-PLYP-D3(BJ)": 10.87, "CCSD(T)": 10.9}], "agreement": {"margin": 0.05, "all methods": {"on_each_member's_sign": {"agree": 5, "disagree": 0}, "on_each_pair's_order": {"agree": 10, "disagree": 0}}, "PBE0-D3(BJ) against ωB97M-V": {"on_each_member's_sign": {"agree": 5, "disagree": 0}, "on_each_pair's_order": {"agree": 10, "disagree": 0}, "mean_difference": -0.106, "mean_absolute_difference_as_percent_of_the_mean_size": 1.1, "mean_absolute_difference_in_changes_between_members_as_percent_of_their_mean_size": 2.4}, "r²SCAN-D4 against ωB97M-V": {"on_each_member's_sign": {"agree": 5, "disagree": 0}, "on_each_pair's_order": {"agree": 10, "disagree": 0}, "mean_difference": -0.164, "mean_absolute_difference_as_percent_of_the_mean_size": 1.6, "mean_absolute_difference_in_changes_between_members_as_percent_of_their_mean_size": 4.7}, "B2GP-PLYP-D3(BJ) against ωB97M-V": {"on_each_member's_sign": {"agree": 5, "disagree": 0}, "on_each_pair's_order": {"agree": 10, "disagree": 0}, "mean_difference": -0.046, "mean_absolute_difference_as_percent_of_the_mean_size": 0.5, "mean_absolute_difference_in_changes_between_members_as_percent_of_their_mean_size": 2.1}, "CCSD(T) against ωB97M-V": {"on_each_member's_sign": {"agree": 3, "disagree": 0}, "on_each_pair's_order": {"agree": 3, "disagree": 0}, "mean_difference": 0.0267, "mean_absolute_difference_as_percent_of_the_mean_size": 0.3, "mean_absolute_difference_in_changes_between_members_as_percent_of_their_mean_size": 3.3}}}, {"quantity": "the threshold at 0 K of dissociative attachment, with the electron on what remains, in eV", "methods_and_checks": ["A threshold is the least energy that an electron has to bring for the parts at rest, with no barrier or resonance calculated, and a negative one means that the step gives out energy. Single points in PySCF, in a triple-zeta basis with diffuse functions (quadruple zeta for CCSD(T)), on ωB97X-D3(BJ) structures, with a shared spin–orbit shift and, unless the value is vertical, zero-point energy. A member may never have been made. Each ion has the lowest form that any start reached. Other isomers weren't searched for, and may lie lower. Thresholds of attachment aren't checked against measurements."], "members": [{"member": "e⁻ + Mg(SiMe3)2 → Mg(SiMe3)⁻ + SiMe3", "ωB97M-V": 1.41, "PBE0-D3(BJ)": 1.3, "r²SCAN-D4": 1.25, "B2GP-PLYP-D3(BJ)": 1.39}, {"member": "e⁻ + Zn(SiMe3)2 → Zn(SiMe3)⁻ + SiMe3", "ωB97M-V": 1.92, "PBE0-D3(BJ)": 1.81, "r²SCAN-D4": 1.78, "B2GP-PLYP-D3(BJ)": 1.88}, {"member": "e⁻ + Sb(SiMe3)2 → Sb(SiMe3)⁻ + SiMe3", "ωB97M-V": 1.09, "PBE0-D3(BJ)": 1.07, "r²SCAN-D4": 0.92, "B2GP-PLYP-D3(BJ)": 1.11, "CCSD(T)": 0.96}, {"member": "e⁻ + Se(SiMe3)2 → Se(SiMe3)⁻ + SiMe3", "ωB97M-V": 1.2, "PBE0-D3(BJ)": 1.13, "r²SCAN-D4": 0.99, "B2GP-PLYP-D3(BJ)": 1.17, "CCSD(T)": 1.08}, {"member": "e⁻ + Te(SiMe3)2 → Te(SiMe3)⁻ + SiMe3", "ωB97M-V": 0.85, "PBE0-D3(BJ)": 0.81, "r²SCAN-D4": 0.64, "B2GP-PLYP-D3(BJ)": 0.86, "CCSD(T)": 0.72}], "agreement": {"margin": 0.05, "all methods": {"on_each_member's_sign": {"agree": 5, "disagree": 0}, "on_each_pair's_order": {"agree": 10, "disagree": 0}}, "PBE0-D3(BJ) against ωB97M-V": {"on_each_member's_sign": {"agree": 5, "disagree": 0}, "on_each_pair's_order": {"agree": 10, "disagree": 0}, "mean_difference": -0.07, "mean_absolute_difference_as_percent_of_the_mean_size": 5.4, "mean_absolute_difference_in_changes_between_members_as_percent_of_their_mean_size": 10.2}, "r²SCAN-D4 against ωB97M-V": {"on_each_member's_sign": {"agree": 5, "disagree": 0}, "on_each_pair's_order": {"agree": 10, "disagree": 0}, "mean_difference": -0.178, "mean_absolute_difference_as_percent_of_the_mean_size": 13.8, "mean_absolute_difference_in_changes_between_members_as_percent_of_their_mean_size": 7.7}, "B2GP-PLYP-D3(BJ) against ωB97M-V": {"on_each_member's_sign": {"agree": 5, "disagree": 0}, "on_each_pair's_order": {"agree": 10, "disagree": 0}, "mean_difference": -0.012, "mean_absolute_difference_as_percent_of_the_mean_size": 1.9, "mean_absolute_difference_in_changes_between_members_as_percent_of_their_mean_size": 6.5}, "CCSD(T) against ωB97M-V": {"on_each_member's_sign": {"agree": 3, "disagree": 0}, "on_each_pair's_order": {"agree": 3, "disagree": 0}, "mean_difference": -0.127, "mean_absolute_difference_as_percent_of_the_mean_size": 12.1, "mean_absolute_difference_in_changes_between_members_as_percent_of_their_mean_size": 2.9}}}]}